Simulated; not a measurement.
{"formula": "Ba2TeI2", "space_group": "P-3m1", "property": "Bader charges", "method": {"name": "r²SCAN+rVV10, with Bader's analysis of the density", "program": "our DFT code", "known_error": "In our tests on over 100 crystals, our DFT code's and VASP's mean charges of an element differed by 0.01 e in the median, and by about 0.3 e at most, in perchlorates, where our DFT code's match a calculation with all the electrons."}, "notes": ["A Bader charge is not an oxidation state: in a salt it's usually smaller, and in an alloy it also counts how the atoms share the space.", "Our own script averages the atoms' charges, and gives any maximum of the density on a bond between two like atoms of a non-metal or metalloid to those atoms.", "The values leave out spin–orbit coupling.", "The remaining notes are on the crystal's structure and ground state.", "The gap in r²SCAN+rVV10 is typically 20 to 30% too narrow, by our tests.", "With spin–orbit coupling a gap in r²SCAN+rVV10 is usually too narrow, so it needn't be nearer the real one than the gap without."], "structure": {"cell": {"a": 5.068, "c": 10.635}, "sites": [["Ba", "2d", "1/3", "2/3", 0.1873], ["Te", "1a", 0, 0, 0], ["I", "2d", "1/3", "2/3", 0.6451]], "relaxed_in": "r²SCAN+rVV10", "starting_structure": "a calculated one from the Alexandria database"}, "values": {"mean_charges_e": {"Ba": 1.47, "Te": -1.42, "I": -0.76}, "mean_basin_volumes_Å3": {"Ba": 29.8, "Te": 57.5, "I": 57.5}}, "ground_state": {"method": "r²SCAN+rVV10", "program": "our DFT code", "energy_above_hull_meV_per_atom": 61, "magnetic_order": "none"}, "notes_on_the_results": {"notes": ["The remaining notes are on the crystal's structure and ground state.", "The crystal's relaxation began in space group C2/m with 5 atoms in the primitive cell, and ended within 0.03 Å of the higher symmetry of space group P-3m1."]}, "run_times": {"this_property": ["Our DFT code, r²SCAN+rVV10 single point with Bader charges (5 atoms, 180 k-points): 32 s on 4 vCPUs (Intel Xeon)."]}}